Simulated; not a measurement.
{"material": "amorphous Be₂Pr₂O₅ on GaN", "family": "amorphous insulators on GaN and silicon carbide", "design": {"channel": "GaN", "host": "Pr", "guest": "Be", "share": 0.5, "nitrogen": 0}, "what": "one periodic stack of amorphous Be₂Pr₂O₅ and GaN(0001), with two interfaces", "formula": "Be26Ga120Pr26H18N120O74", "method": "Quenched from the melt with the learned potential PET-MAD, and partly relaxed in r²SCAN (our DFT code) with the channel's inner planes held. The barriers use this stack's line-up, HSE06 edges for the channel, and dielectric-dependent PBE0 edges for the vibrating glass. The channel is two mirrored halves, whose backs are capped with hydrogen and face each other across a gap.", "check_against_measurements": {"summary": "Barriers for holes were compared with 18 photoemission values from three groups, mostly of simple oxides on GaN. A change of insulator within one group's values was 0.63 eV off, against 1.03 eV for predicting no change, but among the metal oxides alone it was hardly better than predicting no change. Barriers for electrons failed the same check (1.6 eV off, no better than no change), and oxynitrides, the interface's own dipole and the other properties are unchecked.", "properties": {"barrier for holes": {"bar": "missed, with an error in a change of 0.63 eV, where 0.5 was allowed and predicting no change gives 1.03", "least_change_taken_as_resolved": "0.65 eV"}}, "failed": {"barrier for electrons": "an error in a change of 1.63 eV, against a bar of 0.50 and 1.60 for predicting no change"}}, "known_limit": "Against 12 measured cases on GaN and SiC, ten of this method's conduction edges were within about 0.8 eV, as often high as low. MgO's was about 3 eV too low, and that of an oxide of Al and Ti 1.5 eV too high. So a change in the barrier for electrons between insulators was no better than predicting none. Where our DFT code holds a lanthanide's 4f shell in the core, it uses pslibrary's PAW files with an added f projector. That projector was set by agreement with VASP, so a repeat in VASP isn't wholly independent.", "caveats": ["The learned potential treated Pr as La. DFT has Pr with its 4f shell in the core, so the edges leave out any 4f levels.", "By our own rule, a cell is partly crystallised if its cations' strongest Bragg peak is over half a perfect crystal's. Glassy ones have 0.15 to 0.4 of it, and some lie between.", "The hybrid's gaps of these glasses can miss those of real films by about 2 eV either way. Silica's is 9.9 eV against a measured 8.9 (Afanas'ev and Stesmans, 2000), and MgO's barriers on GaN are 2.3 eV for holes and 0.1 for electrons, against a measured 1.2 and 2.8 (Supardan and colleagues, 2019)."], "quench_ps": 13.8, "partly_crystallised": false, "strongest_bragg_peak_of_the_cations": 0.211, "barriers_ev": {"electrons": 1.786, "holes": 0.991}, "r2scan_gap_at_one_k_point_ev": 2.157, "largest_force_left_ev_angstrom": 0.213, "structure_from_learned_potential": {"lattice_angstrom": [[9.567, 5.524, 0.0], [-9.567, 5.524, 0.0], [0.0, 0.0, 46.448]], "sites_fractional": [["Ga", 0.0017, 0.5016, 0.6038], ["Ga", 0.1656, 0.8329, 0.6021], ["Ga", 0.0, 0.0011, 0.6042], ["Ga", 0.1677, 0.3317, 0.6038], ["Ga", 0.3303, 0.6644, 0.6044], ["Ga", 0.3358, 0.17, 0.6063], ["Ga", 0.5015, 0.5021, 0.606], ["Ga", 0.6637, 0.829, 0.6044], ["Ga", 0.4957, 0.9944, 0.5996], ["Ga", 0.6733, 0.3483, 0.6002], ["Ga", 0.8376, 0.6675, 0.6061], ["Ga", 0.8326, 0.1659, 0.6062], ["N", 0.1673, 0.6666, 0.5892], ["N", 0.3306, 0.0032, 0.5897], ["N", 0.1682, 0.1658, 0.5903], ["N", 0.3337, 0.5005, 0.5912], ["N", 0.4983, 0.8275, 0.5892], ["N", 0.4983, 0.3365, 0.5902], ["N", 0.6691, 0.6641, 0.5913], ["N", 0.8306, 0.9985, 0.5912], ["N", 0.6659, 0.1694, 0.591], ["N", 0.843, 0.5087, 0.5882], ["N", 0.0, 0.8354, 0.5907], ["N", 0.9999, 0.3322, 0.5914], ["Ga", 0.1668, 0.6663, 0.5478], ["Ga", 0.3322, 0.0012, 0.5477], ["Ga", 0.1672, 0.1662, 0.5484], ["Ga", 0.3338, 0.5003, 0.5486], ["Ga", 0.4998, 0.8313, 0.5475], ["Ga", 0.4985, 0.3336, 0.5483], ["Ga", 0.6671, 0.6656, 0.5489], ["Ga", 0.8329, 0.9998, 0.5488], ["Ga", 0.6677, 0.1675, 0.5482], ["Ga", 0.8356, 0.5024, 0.5472], ["Ga", 0.9992, 0.8332, 0.5484], ["Ga", 0.9998, 0.3331, 0.5487], ["N", 0.0, 0.5, 0.5344], ["N", 0.1667, 0.8333, 0.5344], ["N", 0.0, 0.0, 0.5344], ["N", 0.1667, 0.3333, 0.5344], ["N", 0.3333, 0.6667, 0.5344], ["N", 0.3333, 0.1667, 0.5344], ["N", 0.5, 0.5, 0.5344], ["N", 0.6667, 0.8333, 0.5344], ["N", 0.5, 0.0, 0.5344], ["N", 0.6667, 0.3333, 0.5344], ["N", 0.8333, 0.6667, 0.5344], ["N", 0.8333, 0.1667, 0.5344], ["Ga", 0.0, 0.5, 0.4922], ["Ga", 0.1667, 0.8333, 0.4922], ["Ga", 0.0, 0.0, 0.4922], ["Ga", 0.1667, 0.3333, 0.4922], ["Ga", 0.3333, 0.6667, 0.4922], ["Ga", 0.3333, 0.1667, 0.4922], ["Ga", 0.5, 0.5, 0.4922], ["Ga", 0.6667, 0.8333, 0.4922], ["Ga", 0.5, 0.0, 0.4922], ["Ga", 0.6667, 0.3333, 0.4922], ["Ga", 0.8333, 0.6667, 0.4922], ["Ga", 0.8333, 0.1667, 0.4922], ["N", 0.1667, 0.6667, 0.4784], ["N", 0.3333, 1.0, 0.4784], ["N", 0.1667, 0.1667, 0.4784], ["N", 0.3333, 0.5, 0.4784], ["N", 0.5, 0.8333, 0.4784], ["N", 0.5, 0.3333, 0.4784], ["N", 0.6667, 0.6667, 0.4784], ["N", 0.8333, 1.0, 0.4784], ["N", 0.6667, 0.1667, 0.4784], ["N", 0.8333, 0.5, 0.4784], ["N", 0.0, 0.8333, 0.4784], ["N", 1.0, 0.3333, 0.4784], ["Ga", 0.1667, 0.6667, 0.4363], ["Ga", 0.3333, 1.0, 0.4363], ["Ga", 0.1667, 0.1667, 0.4363], ["Ga", 0.3333, 0.5, 0.4363], ["Ga", 0.5, 0.8333, 0.4363], ["Ga", 0.5, 0.3333, 0.4363], ["Ga", 0.6667, 0.6667, 0.4363], ["Ga", 0.8333, 1.0, 0.4363], ["Ga", 0.6667, 0.1667, 0.4363], ["Ga", 0.8333, 0.5, 0.4363], ["Ga", 0.0, 0.8333, 0.4363], ["Ga", 1.0, 0.3333, 0.4363], ["N", 0.0, 0.5, 0.4225], ["N", 0.1667, 0.8333, 0.4225], ["N", 0.0, 0.0, 0.4225], ["N", 0.1667, 0.3333, 0.4225], ["N", 0.3333, 0.6667, 0.4225], ["N", 0.3333, 0.1667, 0.4225], ["N", 0.5, 0.5, 0.4225], ["N", 0.6667, 0.8333, 0.4225], ["N", 0.5, 0.0, 0.4225], ["N", 0.6667, 0.3333, 0.4225], ["N", 0.8333, 0.6667, 0.4225], ["N", 0.8333, 0.1667, 0.4225], ["Ga", 0.0, 0.5, 0.3804], ["Ga", 0.1667, 0.8333, 0.3804], ["Ga", 0.0, 0.0, 0.3804], ["Ga", 0.1667, 0.3333, 0.3804], ["Ga", 0.3333, 0.6667, 0.3804], ["Ga", 0.3333, 0.1667, 0.3804], ["Ga", 0.5, 0.5, 0.3804], ["Ga", 0.6667, 0.8333, 0.3804], ["Ga", 0.5, 0.0, 0.3804], ["Ga", 0.6667, 0.3333, 0.3804], ["Ga", 0.8333, 0.6667, 0.3804], ["Ga", 0.8333, 0.1667, 0.3804], ["N", 0.1667, 0.6667, 0.3666], ["N", 0.3333, 1.0, 0.3666], ["N", 0.1667, 0.1667, 0.3666], ["N", 0.3333, 0.5, 0.3666], ["N", 0.5, 0.8333, 0.3666], ["N", 0.5, 0.3333, 0.3666], ["N", 0.6667, 0.6667, 0.3666], ["N", 0.8333, 1.0, 0.3666], ["N", 0.6667, 0.1667, 0.3666], ["N", 0.8333, 0.5, 0.3666], ["N", 0.0, 0.8333, 0.3666], ["N", 1.0, 0.3333, 0.3666], ["H", 0.3333, 1.0, 0.3447], ["H", 0.1667, 0.1667, 0.3447], ["H", 0.3333, 0.5, 0.3447], ["H", 0.5, 0.8333, 0.3447], ["H", 0.6667, 0.6667, 0.3447], ["H", 0.6667, 0.1667, 0.3447], ["H", 0.8333, 0.5, 0.3447], ["H", 0.0, 0.8333, 0.3447], ["H", 1.0, 0.3333, 0.3447], ["Ga", 0.0112, 0.4966, 0.9997], ["Ga", 0.1618, 0.8243, 0.9986], ["Ga", 0.0048, 0.9989, 0.9994], ["Ga", 0.1663, 0.3289, 0.0085], ["Ga", 0.3357, 0.6682, 0.0008], ["Ga", 0.3381, 0.1634, 0.9983], ["Ga", 0.5028, 0.5025, 0.0002], ["Ga", 0.6631, 0.8287, 0.0005], ["Ga", 0.4985, 0.9921, 0.9989], ["Ga", 0.6689, 0.3359, 0.9981], ["Ga", 0.8308, 0.6735, 0.0006], ["Ga", 0.8292, 0.1624, 0.999], ["N", 0.1689, 0.6643, 0.0144], ["N", 0.3313, 0.9942, 0.0123], ["N", 0.1718, 0.1643, 0.0139], ["N", 0.3329, 0.498, 0.0139], ["N", 0.5012, 0.8315, 0.0152], ["N", 0.501, 0.3333, 0.0128], ["N", 0.6642, 0.6657, 0.0155], ["N", 0.8344, 0.9969, 0.0126], ["N", 0.6638, 0.1661, 0.0127], ["N", 0.8402, 0.5032, 0.0113], ["N", 0.0012, 0.8335, 0.0141], ["N", 0.9971, 0.3261, 0.0145], ["Ga", 0.167, 0.6671, 0.056], ["Ga", 0.3331, 0.9986, 0.0549], ["Ga", 0.1675, 0.1639, 0.0567], ["Ga", 0.3356, 0.5021, 0.0568], ["Ga", 0.5007, 0.8339, 0.0564], ["Ga", 0.5003, 0.3331, 0.0553], ["Ga", 0.6668, 0.6671, 0.0567], ["Ga", 0.8334, 0.9994, 0.0552], ["Ga", 0.6656, 0.1665, 0.0551], ["Ga", 0.8341, 0.5005, 0.0549], ["Ga", 0.0005, 0.8332, 0.0559], ["Ga", 0.9974, 0.3325, 0.057], ["N", 0.0, 0.5, 0.0697], ["N", 0.1667, 0.8333, 0.0697], ["N", 0.0, 0.0, 0.0697], ["N", 0.1667, 0.3333, 0.0697], ["N", 0.3333, 0.6667, 0.0697], ["N", 0.3333, 0.1667, 0.0697], ["N", 0.5, 0.5, 0.0697], ["N", 0.6667, 0.8333, 0.0697], ["N", 0.5, 0.0, 0.0697], ["N", 0.6667, 0.3333, 0.0697], ["N", 0.8333, 0.6667, 0.0697], ["N", 0.8333, 0.1667, 0.0697], ["Ga", 0.0, 0.5, 0.1118], ["Ga", 0.1667, 0.8333, 0.1118], ["Ga", 0.0, 0.0, 0.1118], ["Ga", 0.1667, 0.3333, 0.1118], ["Ga", 0.3333, 0.6667, 0.1118], ["Ga", 0.3333, 0.1667, 0.1118], ["Ga", 0.5, 0.5, 0.1118], ["Ga", 0.6667, 0.8333, 0.1118], ["Ga", 0.5, 0.0, 0.1118], ["Ga", 0.6667, 0.3333, 0.1118], ["Ga", 0.8333, 0.6667, 0.1118], ["Ga", 0.8333, 0.1667, 0.1118], ["N", 0.1667, 0.6667, 0.1256], ["N", 0.3333, 1.0, 0.1256], ["N", 0.1667, 0.1667, 0.1256], ["N", 0.3333, 0.5, 0.1256], ["N", 0.5, 0.8333, 0.1256], ["N", 0.5, 0.3333, 0.1256], ["N", 0.6667, 0.6667, 0.1256], ["N", 0.8333, 1.0, 0.1256], ["N", 0.6667, 0.1667, 0.1256], ["N", 0.8333, 0.5, 0.1256], ["N", 0.0, 0.8333, 0.1256], ["N", 1.0, 0.3333, 0.1256], ["Ga", 0.1667, 0.6667, 0.1677], ["Ga", 0.3333, 1.0, 0.1677], ["Ga", 0.1667, 0.1667, 0.1677], ["Ga", 0.3333, 0.5, 0.1677], ["Ga", 0.5, 0.8333, 0.1677], ["Ga", 0.5, 0.3333, 0.1677], ["Ga", 0.6667, 0.6667, 0.1677], ["Ga", 0.8333, 1.0, 0.1677], ["Ga", 0.6667, 0.1667, 0.1677], ["Ga", 0.8333, 0.5, 0.1677], ["Ga", 0.0, 0.8333, 0.1677], ["Ga", 1.0, 0.3333, 0.1677], ["N", 0.0, 0.5, 0.1815], ["N", 0.1667, 0.8333, 0.1815], ["N", 0.0, 0.0, 0.1815], ["N", 0.1667, 0.3333, 0.1815], ["N", 0.3333, 0.6667, 0.1815], ["N", 0.3333, 0.1667, 0.1815], ["N", 0.5, 0.5, 0.1815], ["N", 0.6667, 0.8333, 0.1815], ["N", 0.5, 0.0, 0.1815], ["N", 0.6667, 0.3333, 0.1815], ["N", 0.8333, 0.6667, 0.1815], ["N", 0.8333, 0.1667, 0.1815], ["Ga", 0.0, 0.5, 0.2237], ["Ga", 0.1667, 0.8333, 0.2237], ["Ga", 0.0, 0.0, 0.2237], ["Ga", 0.1667, 0.3333, 0.2237], ["Ga", 0.3333, 0.6667, 0.2237], ["Ga", 0.3333, 0.1667, 0.2237], ["Ga", 0.5, 0.5, 0.2237], ["Ga", 0.6667, 0.8333, 0.2237], ["Ga", 0.5, 0.0, 0.2237], ["Ga", 0.6667, 0.3333, 0.2237], ["Ga", 0.8333, 0.6667, 0.2237], ["Ga", 0.8333, 0.1667, 0.2237], ["N", 0.1667, 0.6667, 0.2374], ["N", 0.3333, 1.0, 0.2374], ["N", 0.1667, 0.1667, 0.2374], ["N", 0.3333, 0.5, 0.2374], ["N", 0.5, 0.8333, 0.2374], ["N", 0.5, 0.3333, 0.2374], ["N", 0.6667, 0.6667, 0.2374], ["N", 0.8333, 1.0, 0.2374], ["N", 0.6667, 0.1667, 0.2374], ["N", 0.8333, 0.5, 0.2374], ["N", 0.0, 0.8333, 0.2374], ["N", 1.0, 0.3333, 0.2374], ["H", 0.3333, 1.0, 0.2594], ["H", 0.1667, 0.1667, 0.2594], ["H", 0.3333, 0.5, 0.2594], ["H", 0.5, 0.8333, 0.2594], ["H", 0.6667, 0.6667, 0.2594], ["H", 0.6667, 0.1667, 0.2594], ["H", 0.8333, 0.5, 0.2594], ["H", 0.0, 0.8333, 0.2594], ["H", 1.0, 0.3333, 0.2594], ["O", 0.7238, 0.8407, 0.8508], ["O", 0.7045, 0.3951, 0.6382], ["Be", 0.9112, 0.3086, 0.9005], ["O", 0.6417, 0.8, 0.6435], ["Pr", 0.2643, 0.0084, 0.7584], ["O", 0.5953, 0.3093, 0.8166], ["O", 0.8363, 0.2083, 0.7654], ["Be", 0.4957, 0.8121, 0.9492], ["O", 0.5181, 0.5299, 0.961], ["O", 0.2095, 0.0621, 0.702], ["Pr", 0.6594, 0.1554, 0.8028], ["O", 0.7265, 0.9204, 0.7942], ["Pr", 0.2247, 0.5369, 0.9263], ["Be", 0.406, 0.1256, 0.882], ["Pr", 0.6668, 0.1948, 0.7298], ["Be", 0.1745, 0.1933, 0.7072], ["Pr", 0.1596, 0.0536, 0.837], ["O", 0.06, 0.3625, 0.8892], ["O", 0.0323, 0.5947, 0.8488], ["Be", 0.4139, 0.6791, 0.7976], ["O", 0.6207, 0.0327, 0.6946], ["Be", 0.6331, 0.8638, 0.7667], ["O", 0.9923, 0.8899, 0.7628], ["O", 0.8627, 0.8379, 0.708], ["O", 0.2867, 0.337, 0.8485], ["O", 0.0071, 0.5219, 0.6441], ["O", 0.0363, 0.1716, 0.6884], ["Be", 0.2078, 0.5146, 0.7846], ["O", 0.3567, 0.6785, 0.9618], ["O", 0.3737, 0.0803, 0.8491], ["O", 0.2271, 0.7821, 0.7432], ["Pr", 0.9852, 0.0999, 0.7734], ["O", 0.124, 0.7907, 0.96], ["O", 0.4675, 0.965, 0.6388], ["Be", 0.8472, 0.5141, 0.654], ["O", 0.3784, 0.9755, 0.8996], ["O", 0.8098, 0.4665, 0.6864], ["O", 0.29, 0.1754, 0.8929], ["Pr", 0.8671, 0.7535, 0.877], ["O", 0.1502, 0.6749, 0.6903], ["Pr", 0.6112, 0.1771, 0.6584], ["O", 0.0147, 0.1561, 0.8228], ["Be", 0.3354, 0.8351, 0.6453], ["Be", 0.0769, 0.1636, 0.657], ["O", 0.4999, 0.221, 0.697], ["O", 0.8201, 0.1542, 0.9599], ["O", 0.2608, 0.6314, 0.8082], ["Be", 0.9032, 0.7805, 0.7379], ["O", 0.2661, 0.5141, 0.7225], ["Pr", 0.1787, 0.9716, 0.9292], ["O", 0.8683, 0.6686, 0.6452], ["Be", 0.6279, 0.8555, 0.8248], ["O", 0.007, 0.0136, 0.6443], ["Be", 0.9462, 0.3621, 0.7583], ["Be", 0.1445, 0.659, 0.6556], ["O", 0.2498, 0.1609, 0.7931], ["Be", 0.6566, 0.6693, 0.9487], ["Pr", 0.0917, 0.4064, 0.8409], ["Pr", 0.4298, 0.3705, 0.8097], ["Pr", 0.4131, 0.7538, 0.7229], ["O", 0.5858, 0.9657, 0.8354], ["Be", 0.7552, 0.5503, 0.7572], ["O", 0.3539, 0.4418, 0.9015], ["Be", 0.5566, 0.6644, 0.6607], ["O", 0.8166, 0.5646, 0.7871], ["Pr", 0.7331, 0.3972, 0.8592], ["O", 0.3586, 0.2064, 0.6459], ["Be", 0.337, 0.343, 0.656], ["Pr", 0.0859, 0.4122, 0.6895], ["Pr", 0.4792, 0.3558, 0.9299], ["Pr", 0.8427, 0.0734, 0.8586], ["Be", 0.0963, 0.6625, 0.8782], ["O", 0.4798, 0.5068, 0.6469], ["O", 0.4788, 0.7942, 0.9136], ["O", 0.6414, 0.8085, 0.9597], ["Pr", 0.7624, 0.7242, 0.8057], ["O", 0.1615, 0.2445, 0.7388], ["O", 0.8073, 0.1451, 0.9022], ["O", 0.1857, 0.8196, 0.6425], ["O", 0.3471, 0.1618, 0.9584], ["Pr", 0.0525, 0.6731, 0.7968], ["O", 0.677, 0.8825, 0.7351], ["Be", 0.7068, 0.7654, 0.7229], ["O", 0.1807, 0.3132, 0.6437], ["O", 0.6748, 0.3525, 0.9579], ["Pr", 0.3504, 0.8688, 0.8417], ["O", 0.7116, 0.4292, 0.7366], ["O", 0.9608, 0.6728, 0.7263], ["O", 0.5034, 0.0838, 0.7629], ["O", 0.253, 0.7008, 0.8851], ["O", 0.5149, 0.6886, 0.8211], ["O", 0.0455, 0.4852, 0.9605], ["O", 0.6743, 0.6613, 0.9125], ["O", 0.8469, 0.4012, 0.9047], ["Pr", 0.5961, 0.4673, 0.6968], ["Pr", 0.8447, 0.9891, 0.9353], ["Be", 0.2953, 0.3104, 0.8811], ["O", 0.6614, 0.5647, 0.85], ["Be", 0.1118, 0.6981, 0.7216], ["O", 0.8179, 0.1575, 0.6457], ["O", 0.8039, 0.691, 0.9616], ["O", 0.5835, 0.6836, 0.6945], ["O", 0.7263, 0.669, 0.7471], ["O", 0.0519, 0.4496, 0.7812], ["Be", 0.3728, 0.8349, 0.9028], ["Be", 0.3469, 0.1815, 0.6859], ["Be", 0.8664, 0.5016, 0.718], ["O", 0.3271, 0.3181, 0.6899], ["Pr", 0.5204, 0.6474, 0.8759], ["O", 0.5568, 0.2533, 0.8922], ["O", 0.963, 0.979, 0.8907], ["O", 0.2308, 0.8947, 0.8049], ["O", 0.0353, 0.7218, 0.9004], ["O", 0.9667, 0.8179, 0.8302], ["Be", 0.2517, 0.4033, 0.7453], ["O", 0.3024, 0.68, 0.6446], ["O", 0.505, 0.9589, 0.96], ["Pr", 0.6338, 0.1526, 0.9307], ["O", 0.0316, 0.0191, 0.96], ["Pr", 0.7801, 0.9732, 0.6794], ["Pr", 0.9066, 0.5688, 0.9415], ["Pr", 0.0355, 0.8489, 0.6779], ["O", 0.9407, 0.4103, 0.7272], ["O", 0.4749, 0.7673, 0.7704], ["O", 0.8402, 0.2768, 0.8387], ["O", 0.3057, 0.4591, 0.7768]]}, "structure_after_r2scan": {"lattice_angstrom": [[9.567, 5.524, 0.0], [-9.567, 5.524, 0.0], [0.0, 0.0, 46.448]], "sites_fractional": [["Ga", 0.0031, 0.5028, 0.6032], ["Ga", 0.1658, 0.8349, 0.6019], ["Ga", 0.9999, 0.0029, 0.6049], ["Ga", 0.1671, 0.3327, 0.6042], ["Ga", 0.3301, 0.6657, 0.6044], ["Ga", 0.3352, 0.1718, 0.6064], ["Ga", 0.5002, 0.5036, 0.6059], ["Ga", 0.6639, 0.831, 0.6052], ["Ga", 0.495, 0.9954, 0.5997], ["Ga", 0.6712, 0.3501, 0.6017], ["Ga", 0.8373, 0.6688, 0.6069], ["Ga", 0.8338, 0.1674, 0.6063], ["N", 0.1677, 0.6687, 0.589], ["N", 0.3308, 0.005, 0.5896], ["N", 0.1672, 0.1669, 0.5906], ["N", 0.3326, 0.5013, 0.5912], ["N", 0.4987, 0.8289, 0.5894], ["N", 0.4985, 0.3385, 0.5902], ["N", 0.6694, 0.6661, 0.5917], ["N", 0.8308, 0.9996, 0.5914], ["N", 0.6657, 0.1714, 0.5918], ["N", 0.8414, 0.5088, 0.5889], ["N", 0.9991, 0.8364, 0.5911], ["N", 0.0, 0.3332, 0.5912], ["Ga", 0.167, 0.6666, 0.5476], ["Ga", 0.3322, 0.0015, 0.5478], ["Ga", 0.167, 0.1664, 0.5487], ["Ga", 0.3335, 0.5003, 0.5487], ["Ga", 0.4999, 0.8314, 0.5477], ["Ga", 0.4988, 0.3339, 0.5484], ["Ga", 0.6673, 0.6661, 0.5492], ["Ga", 0.8329, 0.9998, 0.549], ["Ga", 0.6677, 0.1681, 0.5486], ["Ga", 0.8352, 0.5023, 0.5477], ["Ga", 0.9989, 0.8334, 0.5486], ["Ga", 0.0, 0.3331, 0.5487], ["N", 0.0, 0.5, 0.5344], ["N", 0.1667, 0.8333, 0.5344], ["N", 0.0, 0.0, 0.5344], ["N", 0.1667, 0.3333, 0.5344], ["N", 0.3333, 0.6667, 0.5344], ["N", 0.3333, 0.1667, 0.5344], ["N", 0.5, 0.5, 0.5344], ["N", 0.6667, 0.8333, 0.5344], ["N", 0.5, 0.0, 0.5344], ["N", 0.6667, 0.3333, 0.5344], ["N", 0.8333, 0.6667, 0.5344], ["N", 0.8333, 0.1667, 0.5344], ["Ga", 0.0, 0.5, 0.4922], ["Ga", 0.1667, 0.8333, 0.4922], ["Ga", 0.0, 0.0, 0.4922], ["Ga", 0.1667, 0.3333, 0.4922], ["Ga", 0.3333, 0.6667, 0.4922], ["Ga", 0.3333, 0.1667, 0.4922], ["Ga", 0.5, 0.5, 0.4922], ["Ga", 0.6667, 0.8333, 0.4922], ["Ga", 0.5, 0.0, 0.4922], ["Ga", 0.6667, 0.3333, 0.4922], ["Ga", 0.8333, 0.6667, 0.4922], ["Ga", 0.8333, 0.1667, 0.4922], ["N", 0.1667, 0.6667, 0.4784], ["N", 0.3333, 1.0, 0.4784], ["N", 0.1667, 0.1667, 0.4784], ["N", 0.3333, 0.5, 0.4784], ["N", 0.5, 0.8333, 0.4784], ["N", 0.5, 0.3333, 0.4784], ["N", 0.6667, 0.6667, 0.4784], ["N", 0.8333, 1.0, 0.4784], ["N", 0.6667, 0.1667, 0.4784], ["N", 0.8333, 0.5, 0.4784], ["N", 0.0, 0.8333, 0.4784], ["N", 1.0, 0.3333, 0.4784], ["Ga", 0.1667, 0.6667, 0.4363], ["Ga", 0.3333, 1.0, 0.4363], ["Ga", 0.1667, 0.1667, 0.4363], ["Ga", 0.3333, 0.5, 0.4363], ["Ga", 0.5, 0.8333, 0.4363], ["Ga", 0.5, 0.3333, 0.4363], ["Ga", 0.6667, 0.6667, 0.4363], ["Ga", 0.8333, 1.0, 0.4363], ["Ga", 0.6667, 0.1667, 0.4363], ["Ga", 0.8333, 0.5, 0.4363], ["Ga", 0.0, 0.8333, 0.4363], ["Ga", 1.0, 0.3333, 0.4363], ["N", 0.0, 0.5, 0.4225], ["N", 0.1667, 0.8333, 0.4225], ["N", 0.0, 0.0, 0.4225], ["N", 0.1667, 0.3333, 0.4225], ["N", 0.3333, 0.6667, 0.4225], ["N", 0.3333, 0.1667, 0.4225], ["N", 0.5, 0.5, 0.4225], ["N", 0.6667, 0.8333, 0.4225], ["N", 0.5, 0.0, 0.4225], ["N", 0.6667, 0.3333, 0.4225], ["N", 0.8333, 0.6667, 0.4225], ["N", 0.8333, 0.1667, 0.4225], ["Ga", 0.0, 0.5, 0.3804], ["Ga", 0.1667, 0.8333, 0.3804], ["Ga", 0.0, 0.0, 0.3804], ["Ga", 0.1667, 0.3333, 0.3804], ["Ga", 0.3333, 0.6667, 0.3804], ["Ga", 0.3333, 0.1667, 0.3804], ["Ga", 0.5, 0.5, 0.3804], ["Ga", 0.6667, 0.8333, 0.3804], ["Ga", 0.5, 0.0, 0.3804], ["Ga", 0.6667, 0.3333, 0.3804], ["Ga", 0.8333, 0.6667, 0.3804], ["Ga", 0.8333, 0.1667, 0.3804], ["N", 0.1667, 0.6667, 0.3666], ["N", 0.3333, 1.0, 0.3666], ["N", 0.1667, 0.1667, 0.3666], ["N", 0.3333, 0.5, 0.3666], ["N", 0.5, 0.8333, 0.3666], ["N", 0.5, 0.3333, 0.3666], ["N", 0.6667, 0.6667, 0.3666], ["N", 0.8333, 1.0, 0.3666], ["N", 0.6667, 0.1667, 0.3666], ["N", 0.8333, 0.5, 0.3666], ["N", 0.0, 0.8333, 0.3666], ["N", 1.0, 0.3333, 0.3666], ["H", 0.3333, 1.0, 0.3447], ["H", 0.1667, 0.1667, 0.3447], ["H", 0.3333, 0.5, 0.3447], ["H", 0.5, 0.8333, 0.3447], ["H", 0.6667, 0.6667, 0.3447], ["H", 0.6667, 0.1667, 0.3447], ["H", 0.8333, 0.5, 0.3447], ["H", 0.0, 0.8333, 0.3447], ["H", 1.0, 0.3333, 0.3447], ["Ga", 0.0113, 0.4978, 0.9989], ["Ga", 0.161, 0.8247, 0.9979], ["Ga", 0.0026, 0.9987, 0.9992], ["Ga", 0.1658, 0.3293, 0.0078], ["Ga", 0.3353, 0.6679, 0.0006], ["Ga", 0.3359, 0.1627, 0.9981], ["Ga", 0.5026, 0.5015, 0.0003], ["Ga", 0.662, 0.827, 1.0], ["Ga", 0.4999, 0.9918, 0.9987], ["Ga", 0.6673, 0.3352, 0.9977], ["Ga", 0.8306, 0.6729, 0.0001], ["Ga", 0.8286, 0.1635, 0.9986], ["N", 0.1687, 0.665, 0.0142], ["N", 0.3316, 0.994, 0.012], ["N", 0.1701, 0.1642, 0.0139], ["N", 0.3329, 0.4979, 0.014], ["N", 0.5014, 0.8307, 0.0152], ["N", 0.4998, 0.3318, 0.013], ["N", 0.6647, 0.6656, 0.0155], ["N", 0.8325, 0.9969, 0.0125], ["N", 0.6637, 0.1667, 0.0128], ["N", 0.8396, 0.5027, 0.011], ["N", 0.0004, 0.8337, 0.014], ["N", 0.9973, 0.3275, 0.0143], ["Ga", 0.1669, 0.6673, 0.0557], ["Ga", 0.3331, 0.9985, 0.0546], ["Ga", 0.1674, 0.1641, 0.0564], ["Ga", 0.3354, 0.502, 0.0566], ["Ga", 0.5008, 0.8338, 0.0562], ["Ga", 0.5002, 0.3328, 0.0551], ["Ga", 0.6669, 0.6673, 0.0564], ["Ga", 0.8329, 0.9992, 0.0549], ["Ga", 0.6655, 0.1666, 0.0549], ["Ga", 0.834, 0.5005, 0.0544], ["Ga", 0.0003, 0.8332, 0.0555], ["Ga", 0.9974, 0.3327, 0.0566], ["N", 0.0, 0.5, 0.0697], ["N", 0.1667, 0.8333, 0.0697], ["N", 0.0, 0.0, 0.0697], ["N", 0.1667, 0.3333, 0.0697], ["N", 0.3333, 0.6667, 0.0697], ["N", 0.3333, 0.1667, 0.0697], ["N", 0.5, 0.5, 0.0697], ["N", 0.6667, 0.8333, 0.0697], ["N", 0.5, 0.0, 0.0697], ["N", 0.6667, 0.3333, 0.0697], ["N", 0.8333, 0.6667, 0.0697], ["N", 0.8333, 0.1667, 0.0697], ["Ga", 0.0, 0.5, 0.1118], ["Ga", 0.1667, 0.8333, 0.1118], ["Ga", 0.0, 0.0, 0.1118], ["Ga", 0.1667, 0.3333, 0.1118], ["Ga", 0.3333, 0.6667, 0.1118], ["Ga", 0.3333, 0.1667, 0.1118], ["Ga", 0.5, 0.5, 0.1118], ["Ga", 0.6667, 0.8333, 0.1118], ["Ga", 0.5, 0.0, 0.1118], ["Ga", 0.6667, 0.3333, 0.1118], ["Ga", 0.8333, 0.6667, 0.1118], ["Ga", 0.8333, 0.1667, 0.1118], ["N", 0.1667, 0.6667, 0.1256], ["N", 0.3333, 1.0, 0.1256], ["N", 0.1667, 0.1667, 0.1256], ["N", 0.3333, 0.5, 0.1256], ["N", 0.5, 0.8333, 0.1256], ["N", 0.5, 0.3333, 0.1256], ["N", 0.6667, 0.6667, 0.1256], ["N", 0.8333, 1.0, 0.1256], ["N", 0.6667, 0.1667, 0.1256], ["N", 0.8333, 0.5, 0.1256], ["N", 0.0, 0.8333, 0.1256], ["N", 1.0, 0.3333, 0.1256], ["Ga", 0.1667, 0.6667, 0.1677], ["Ga", 0.3333, 1.0, 0.1677], ["Ga", 0.1667, 0.1667, 0.1677], ["Ga", 0.3333, 0.5, 0.1677], ["Ga", 0.5, 0.8333, 0.1677], ["Ga", 0.5, 0.3333, 0.1677], ["Ga", 0.6667, 0.6667, 0.1677], ["Ga", 0.8333, 1.0, 0.1677], ["Ga", 0.6667, 0.1667, 0.1677], ["Ga", 0.8333, 0.5, 0.1677], ["Ga", 0.0, 0.8333, 0.1677], ["Ga", 1.0, 0.3333, 0.1677], ["N", 0.0, 0.5, 0.1815], ["N", 0.1667, 0.8333, 0.1815], ["N", 0.0, 0.0, 0.1815], ["N", 0.1667, 0.3333, 0.1815], ["N", 0.3333, 0.6667, 0.1815], ["N", 0.3333, 0.1667, 0.1815], ["N", 0.5, 0.5, 0.1815], ["N", 0.6667, 0.8333, 0.1815], ["N", 0.5, 0.0, 0.1815], ["N", 0.6667, 0.3333, 0.1815], ["N", 0.8333, 0.6667, 0.1815], ["N", 0.8333, 0.1667, 0.1815], ["Ga", 0.0, 0.5, 0.2237], ["Ga", 0.1667, 0.8333, 0.2237], ["Ga", 0.0, 0.0, 0.2237], ["Ga", 0.1667, 0.3333, 0.2237], ["Ga", 0.3333, 0.6667, 0.2237], ["Ga", 0.3333, 0.1667, 0.2237], ["Ga", 0.5, 0.5, 0.2237], ["Ga", 0.6667, 0.8333, 0.2237], ["Ga", 0.5, 0.0, 0.2237], ["Ga", 0.6667, 0.3333, 0.2237], ["Ga", 0.8333, 0.6667, 0.2237], ["Ga", 0.8333, 0.1667, 0.2237], ["N", 0.1667, 0.6667, 0.2374], ["N", 0.3333, 1.0, 0.2374], ["N", 0.1667, 0.1667, 0.2374], ["N", 0.3333, 0.5, 0.2374], ["N", 0.5, 0.8333, 0.2374], ["N", 0.5, 0.3333, 0.2374], ["N", 0.6667, 0.6667, 0.2374], ["N", 0.8333, 1.0, 0.2374], ["N", 0.6667, 0.1667, 0.2374], ["N", 0.8333, 0.5, 0.2374], ["N", 0.0, 0.8333, 0.2374], ["N", 1.0, 0.3333, 0.2374], ["H", 0.3333, 1.0, 0.2594], ["H", 0.1667, 0.1667, 0.2594], ["H", 0.3333, 0.5, 0.2594], ["H", 0.5, 0.8333, 0.2594], ["H", 0.6667, 0.6667, 0.2594], ["H", 0.6667, 0.1667, 0.2594], ["H", 0.8333, 0.5, 0.2594], ["H", 0.0, 0.8333, 0.2594], ["H", 1.0, 0.3333, 0.2594], ["O", 0.7092, 0.8273, 0.8504], ["O", 0.6993, 0.3956, 0.6404], ["Be", 0.9051, 0.3087, 0.8992], ["O", 0.643, 0.8058, 0.6446], ["Pr", 0.263, 0.0203, 0.7579], ["O", 0.5731, 0.2911, 0.8176], ["O", 0.8246, 0.2028, 0.7669], ["Be", 0.496, 0.8101, 0.949], ["O", 0.5184, 0.525, 0.9615], ["O", 0.2112, 0.0657, 0.7031], ["Pr", 0.6424, 0.1384, 0.803], ["O", 0.7313, 0.9156, 0.7932], ["Pr", 0.2251, 0.5484, 0.9246], ["Be", 0.3966, 0.113, 0.8837], ["Pr", 0.6675, 0.2119, 0.7303], ["Be", 0.1743, 0.2004, 0.7078], ["Pr", 0.1706, 0.0524, 0.8359], ["O", 0.0565, 0.374, 0.8885], ["O", 0.055, 0.6147, 0.8455], ["Be", 0.4152, 0.6583, 0.7925], ["O", 0.6364, 0.0504, 0.6962], ["Be", 0.6393, 0.8637, 0.7652], ["O", 0.9969, 0.8981, 0.7628], ["O", 0.8635, 0.8374, 0.7074], ["O", 0.3078, 0.3734, 0.8497], ["O", 0.0101, 0.5238, 0.6435], ["O", 0.0323, 0.1755, 0.6894], ["Be", 0.2081, 0.5097, 0.7839], ["O", 0.358, 0.6784, 0.962], ["O", 0.3596, 0.0432, 0.8531], ["O", 0.2234, 0.7813, 0.744], ["Pr", 0.9906, 0.108, 0.7758], ["O", 0.1196, 0.7924, 0.9596], ["O", 0.4656, 0.965, 0.639], ["Be", 0.8571, 0.5141, 0.6539], ["O", 0.38, 0.986, 0.9071], ["O", 0.8315, 0.4612, 0.6858], ["O", 0.2786, 0.1733, 0.8905], ["Pr", 0.8619, 0.751, 0.8766], ["O", 0.1486, 0.6834, 0.6895], ["Pr", 0.6169, 0.1697, 0.6583], ["O", 0.0182, 0.1616, 0.8251], ["Be", 0.3333, 0.836, 0.6453], ["Be", 0.0698, 0.1674, 0.6578], ["O", 0.5035, 0.2232, 0.6951], ["O", 0.8217, 0.1617, 0.9597], ["O", 0.2653, 0.6278, 0.8062], ["Be", 0.9046, 0.7885, 0.7384], ["O", 0.2557, 0.5179, 0.7203], ["Pr", 0.1659, 0.9719, 0.9285], ["O", 0.8649, 0.6646, 0.6465], ["Be", 0.6222, 0.8399, 0.8226], ["O", 0.0057, 0.0156, 0.6454], ["Be", 0.9394, 0.3532, 0.7599], ["Be", 0.1453, 0.663, 0.6551], ["O", 0.2487, 0.1722, 0.7926], ["Be", 0.6538, 0.661, 0.948], ["Pr", 0.0798, 0.4043, 0.8397], ["Pr", 0.4354, 0.3881, 0.8095], ["Pr", 0.414, 0.7553, 0.7229], ["O", 0.5706, 0.9424, 0.8328], ["Be", 0.7529, 0.5572, 0.7557], ["O", 0.3428, 0.4381, 0.904], ["Be", 0.5546, 0.6674, 0.6611], ["O", 0.82, 0.5613, 0.7848], ["Pr", 0.7136, 0.3801, 0.8589], ["O", 0.3563, 0.2114, 0.6456], ["Be", 0.3294, 0.3415, 0.6564], ["Pr", 0.0667, 0.4145, 0.6892], ["Pr", 0.4702, 0.3512, 0.9297], ["Pr", 0.834, 0.0614, 0.858], ["Be", 0.0995, 0.6711, 0.8766], ["O", 0.4784, 0.5111, 0.6466], ["O", 0.4766, 0.7937, 0.9135], ["O", 0.6418, 0.8031, 0.9593], ["Pr", 0.7732, 0.7265, 0.805], ["O", 0.1622, 0.2515, 0.7394], ["O", 0.8037, 0.1435, 0.9012], ["O", 0.1846, 0.8219, 0.6421], ["O", 0.3353, 0.1604, 0.9583], ["Pr", 0.0615, 0.674, 0.7887], ["O", 0.6747, 0.8789, 0.7328], ["Be", 0.7045, 0.7595, 0.7221], ["O", 0.1756, 0.3155, 0.6443], ["O", 0.6677, 0.3479, 0.9577], ["Pr", 0.3317, 0.837, 0.8377], ["O", 0.7084, 0.4465, 0.7324], ["O", 0.9629, 0.6777, 0.7269], ["O", 0.4996, 0.0932, 0.762], ["O", 0.2571, 0.7162, 0.8846], ["O", 0.5206, 0.6647, 0.8157], ["O", 0.0439, 0.4895, 0.9599], ["O", 0.6638, 0.6411, 0.9117], ["O", 0.8336, 0.3952, 0.9039], ["Pr", 0.609, 0.4651, 0.6868], ["Pr", 0.8359, 0.99, 0.9353], ["Be", 0.2891, 0.3147, 0.8813], ["O", 0.6658, 0.5608, 0.8491], ["Be", 0.1132, 0.705, 0.721], ["O", 0.8245, 0.1618, 0.6459], ["O", 0.802, 0.6851, 0.9612], ["O", 0.5846, 0.6763, 0.6945], ["O", 0.7345, 0.6848, 0.7491], ["O", 0.052, 0.4353, 0.7822], ["Be", 0.3772, 0.8463, 0.9035], ["Be", 0.3486, 0.1857, 0.6869], ["Be", 0.866, 0.507, 0.7182], ["O", 0.327, 0.3198, 0.6901], ["Pr", 0.5145, 0.6282, 0.8739], ["O", 0.5449, 0.2489, 0.8924], ["O", 0.9495, 0.972, 0.8932], ["O", 0.2245, 0.897, 0.8026], ["O", 0.028, 0.7159, 0.8996], ["O", 0.9691, 0.8362, 0.8319], ["Be", 0.2556, 0.4125, 0.7427], ["O", 0.3013, 0.6824, 0.6444], ["O", 0.5159, 0.9601, 0.9605], ["Pr", 0.6306, 0.1528, 0.9297], ["O", 0.0236, 0.0192, 0.96], ["Pr", 0.7827, 0.9737, 0.6812], ["Pr", 0.9015, 0.5647, 0.9401], ["Pr", 0.0396, 0.855, 0.6778], ["O", 0.9344, 0.412, 0.73], ["O", 0.4794, 0.7749, 0.7695], ["O", 0.8269, 0.2654, 0.8386], ["O", 0.3228, 0.4815, 0.7733]]}, "definitions": "The barrier for holes is the channel's valence edge less the insulator's, and that for electrons is the insulator's conduction edge less the channel's. By our own rule, the glass's valence edge passes over one filled level for every 20 anions, which in oxides usually puts it 0.2 to 0.7 eV under the highest, and with nitrogen can put it further. Its conduction edge passes over up to as many empty levels that are spread over fewer than ten atoms.", "run_times": ["r²SCAN and HSE06 on the channel's crystal in our DFT code (4 atoms): 11 s on 16 vCPUs (Intel Xeon).", "melt, quench and vibrations of the glass with PET-MAD, 6 runs (108 atoms): 1,600 to 2,698 s each on 4 vCPUs (AMD EPYC).", "r²SCAN relaxation of the glass in our DFT code, 6 runs (108 atoms): 219 to 462 s each on 16 vCPUs (Intel Xeon).", "levels of the glass in our DFT code, once with HSE06 and twice with dielectric-dependent PBE0, 6 runs (108 atoms): 269 to 442 s each on 16 vCPUs (Intel Xeon).", "melt and quench of the insulator on the channel with PET-MAD, 10 runs (294 atoms): 1,311 to 3,150 s each on 16 vCPUs (AMD EPYC).", "r²SCAN relaxation of the stack in our DFT code, 10 runs (384 atoms): 523 to 1,218 s each on 16 vCPUs (Intel Xeon)."]}